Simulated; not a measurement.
{"formula": "Cu6Si", "space_group": "R-3m", "property": "relaxed structure and formation energy", "method": {"name": "r²SCAN", "program": "dft", "known_error": "On alloys and other crystals with few anions or none in our tests, it missed measured formation enthalpies by 0.05 eV per atom and volumes by 1.5% on average. Its competing phases and elements may have used one too. Put on one zero, their energies agreed within 0.13 meV per atom in nine of ten, but about one magnetic run in fifty ended in another state."}, "notes": ["A learned potential took the relaxation's first steps, and DFT finished it. No distortion of lower symmetry was looked for, except any that an order of spins or orbitals brings, so the crystal may be unstable against one.", "The hull is built from a list of measured and predicted phases of these elements, in the same method. Most of those were relaxed by a learned potential and then loosely by DFT, which in a few left the potential's cell as it was.", "In our tests the cohesive energies of 22 transition metals missed by 0.4 eV per atom on average, and a compound carries its elements' errors in proportion.", "The states at the Fermi level are averaged over about 0.1 eV.", "A label such as Cu1 counts that element's sites, in the structure's order.", "The formation energy is relative to fcc Cu and diamond Si.", "Our list of phases has no other structure of this formula, so none was compared."], "caution": "Some of these results are doubtful; see the notes after them.", "structure": {"cell": {"a": 4.034, "c": 17.26}, "sites": [["Cu", "6c", 0, 0, 0.1405], ["Cu", "6c", 0, 0, 0.2868], ["Cu", "6c", 0, 0, 0.4297], ["Si", "3a", 0, 0, 0]], "relaxed_in": "r²SCAN", "before_relaxation": {"source": "a calculated one from the Alexandria database", "space_group": "R-3m", "cell": {"a": 4.086, "c": 17.51}, "sites": [["Cu", "6c", 0, 0, 0.1408], ["Cu", "6c", 0, 0, 0.2872], ["Cu", "6c", 0, 0, 0.43], ["Si", "3a", 0, 0, 0]]}}, "values": {"formation_energy_eV_per_atom": -0.013, "energy_above_hull_meV_per_atom": 45, "cohesive_energy_eV_per_atom": 4.02, "band_gap_eV": 0.0, "states_at_fermi_level_per_eV_per_atom": 0.27, "unenhanced_sommerfeld_coefficient_mJ_per_K2_per_mol_of_atoms": 0.63, "density_g_per_cm3": 8.38, "volume_Å3_per_atom": 11.58, "magnetic_order": "none", "dimensions_of_bonding": 3, "is_polar": false, "nearest_neighbours_Å": {"Cu–Cu": 2.43, "Cu–Si": 2.43}, "neighbours": {"Cu1": "1 Si at 2.43 Å and 13 Cu (7 at 2.45 to 2.52 and 6 at 2.84 to 2.86 Å)", "Cu2": "3 Si at 2.46 Å and 11 Cu (5 at 2.47 to 2.52 and 6 at 2.83 to 2.84 Å)", "Cu3": "11 Cu (8 at 2.43 to 2.48 and 3 at 2.86 Å) and 3 Si at 2.86 Å", "Si": "14 Cu (2 at 2.43, 6 at 2.46 and 6 at 2.86 Å)"}, "lowest_mixture_of_other_formulas": [{"formula": "Cu4Si", "space_group": "P2_13", "share_of_atoms": 0.714, "formation_energy_eV_per_atom": -0.081, "structure_is_from": "our own calculations"}, {"formula": "Cu", "share_of_atoms": 0.286}], "energy_above_that_mixture_meV_per_atom": 45}, "notes_on_the_results": {"notes": ["In a separate calculation of its elastic constants at 0 K, a strain lowered the structure's energy, so it came out mechanically unstable. These values are for it undistorted.", "The relaxed crystal is itself among the listed phases, one from Alexandria.", "No lower state came from starting with parallel spins."]}, "run_times": {"relaxation_and_ground_state": ["The learned potential PET-MAD, first guess at the structure, which DFT may not use (7 atoms): 10 s on 4 vCPUs (Intel Xeon).", "r²SCAN single point, 5 runs (7 atoms): from 6 s (108 k-points, spin-polarised) to 13 s (1,323 k-points) on 4 vCPUs (AMD EPYC), summing to 44 s.", "r²SCAN relaxation (7 atoms, 500 k-points, 6 steps): 15 s on 4 vCPUs (AMD EPYC).", "r²SCAN single point with band energies (7 atoms, 675 k-points, bands at 264 k-points): 18 s on 4 vCPUs (AMD EPYC).", "Together these used 5.8 vCPU-minutes."]}}